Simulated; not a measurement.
{"formula": "CsCeGeS4", "space_group": "P2_1/m", "property": "magnetic ground state among collinear orders", "method": {"name": "r²SCAN+rVV10", "program": "dft", "known_error": "On compounds of Ce, Yb and the actinides in our tests, it told rightly whether a magnet has a net moment or is an antiferromagnet in 29 of 41, and gave moments to 30 of 43 that have no magnetic order. Its competing phases and elements may have used any of our builds. Put on one zero, their energies agreed within 0.13 meV per atom in nine of ten, but about one magnetic run in fifty ended in another state."}, "notes": ["The moments are spins alone, and a site's is that within a sphere whose radius is about 0.4 of its atom's shortest bond.", "r²SCAN leaves the 4f electron of trivalent Ce at the Fermi level, which can make an insulator a metal. A partly filled 4f shell has several states in r²SCAN, and a calculation can end in one that is up to 0.1 eV per atom above the lowest.", "The moment on Ce is the spin alone, without the orbital moment, which opposes the spin and is usually larger."], "caution": "Some of these results are doubtful; see the notes after them.", "values": {"magnetic_order": "antiferromagnetic", "kind_of_order_is_decided_in_this_method": true, "net_moment_μB_per_formula_unit": 0.0, "site_moments_μB": {"Ce": [0.99, -0.99]}, "list_of_orders": [{"order": "the ground state's order (spins opposed in half of the Ce–Ce pairs at 4.46 Å, half at 5.13 Å, all at 6.57 Å, all at 6.72 Å and half at 8.72 Å)", "energy_meV_per_magnetic_atom": -4.3}, {"order": "spins opposed in half of the Ce–Ce pairs at 4.46 Å, half at 5.13 Å, none at 6.57 Å, all at 6.72 Å and half at 8.72 Å", "energy_meV_per_magnetic_atom": -4.2}, {"order": "spins opposed in none of the Ce–Ce pairs at 4.46 Å, all at 5.13 Å, all at 6.57 Å, none at 6.72 Å and all at 8.72 Å", "energy_meV_per_magnetic_atom": 0.0}, {"order": "parallel spins", "energy_meV_per_magnetic_atom": 0}]}, "structure": {"cell": {"a": 6.571, "b": 6.722, "c": 9.408, "beta": 108.88}, "sites": [["Cs", "2e", 0.2334, 0.25, 0.4375], ["Ce", "2e", 0.2646, 0.25, 0.9503], ["Ge", "2e", 0.7074, 0.25, 0.8261], ["S", "2e", 0.9038, 0.25, 0.6776], ["S", "2e", 0.9106, 0.25, 0.0657], ["S", "4f", 0.4861, 0.5067, 0.7923]], "relaxed_in": "r²SCAN+rVV10", "starting_structure": "a calculated one from the Alexandria database"}, "ground_state": {"method": "r²SCAN+rVV10", "program": "dft", "energy_above_hull_meV_per_atom": 6}, "notes_on_the_results": {"notes": ["By their coarse meshes of k-points, the list's energies can be several meV off.", "The crystal lies 6 meV per atom above another structure of this formula, one built by analogy with a form of CsSmGeS₄, in space group P2_12_12_1.", "Spins are opposed in half of the Ce–Ce pairs at 4.46 Å and in half at 5.13 Å. The spins form alternating (110) layers, 4.6 Å apart. The pairs that S bridges at over 140° are Ce–S–Ce at 6.72 Å (143°), all opposed.", "This is the lowest state found from 11 collinear starts. The list's distances and energies, per Ce, are from rougher runs with fewer k-points, on the structure relaxed from parallel spins. With the full k-points, and relaxed only where that promised a gain, this state lies 4.0 meV per Ce below parallel spins. Relaxing this order promised next to no gain, so its structure is the one to which the parallel start relaxed. The list leaves out further states, from 0.0 up.", "Beside the open 4f shell of trivalent Ce, the gap in r²SCAN+rVV10 usually opens at the 4f levels, and one of this size was typically a third of HSE06's in our tests."]}}